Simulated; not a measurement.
{"formula": "SrCl2", "space_group": "Fm-3m", "property": "the optical frequencies, with the atoms that move in each", "method": {"name": "lattice dynamics at Γ, starting from the crystal as relaxed in vdW-DF-cx", "program": "VASP 6.6.1", "run_in": "vdW-DF-cx", "as_run": ["VASP calculated the vibrations at Γ from displacements in vdW-DF-cx, for the relaxed crystal."], "in_general": "The harmonic frequencies at the zone centre of the primitive cell are calculated in the ground state's own method and magnetic order, for a metal or an insulator. They leave out the longitudinal shift, anharmonicity and the rest of the zone, so they can't show that a crystal is stable. Against 15 or more crystals' measurements, r²SCAN's and HSE06's highest frequency was typically 2 or 3% off, more if soft. Our DFT code gives the force constants, or VASP the forces on displaced atoms, from which our own scripts take them. The scripts impose the crystal's symmetry and the acoustic sum rule, and find the modes."}, "notes": ["VASP calculated the vibrations at Γ from displacements in vdW-DF-cx, for the relaxed crystal."], "values": {"lowest_optical_vibration_at_Γ_in_cm⁻¹": 143, "highest_vibration_at_Γ_without_the_longitudinal_shift_in_cm⁻¹": 184}, "structure": {"cell": {"a": 6.936}, "sites": [["Sr", "4a", 0, 0, 0], ["Cl", "8c", 0.25, 0.25, 0.25]], "relaxed_in": "vdW-DF-cx", "starting_structure": "a measured one from the Crystallography Open Database"}, "notes_on_the_results": {"notes": ["Optical vibrations at Γ in cm⁻¹, each with the element that has the largest share of its kinetic energy: 143 (×3, 55% Cl), 184 (×3, 100% Cl). In a polar crystal these are the transverse frequencies.", "Each element's frequency in cm⁻¹, if one of its atoms moved in every primitive cell, all in step, with the other atoms held, as a root mean square over sites and directions: Sr 96 and Cl 150. The root mean square of all the frequencies at Γ, with the three acoustic ones as zero, is 135 cm⁻¹."]}, "run_times": {"this_calculation": ["VASP, vdW-DF-cx forces in one displaced cell for Γ phonons, 2 runs (3 atoms, 5×5×5 k-mesh): 34 to 39 s each on 16 vCPUs (Intel Xeon)."]}}